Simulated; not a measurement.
{"formula": "Ba2NbWO6", "space_group": "Fm-3m", "property": "altermagnetism and spin splitting", "method": {"name": "r²SCAN+U (U = 3 eV on W)", "program": "dft", "known_error": "Its classing of a given order agreed with a second analysis for all 137 antiferromagnets in our tests, so it is as sure as the calculated order and structure."}, "notes": ["The values leave out spin–orbit coupling.", "The remaining notes are on the crystal's structure and ground state.", "The gap in r²SCAN+U may be too narrow, but a U on Mo or W can also open a gap in a crystal that is really a metal.", "The magnetic orders were compared without spin–orbit coupling, which is strong on W, and can change which is lowest.", "r²SCAN+U can choose the wrong magnetic order, or give one to a crystal that really has none."], "caution": "The crystal's structure or ground state is in some doubt; see the notes after the results.", "structure": {"cell": {"a": 8.22}, "sites": [["Ba", "8c", 0.25, 0.25, 0.25], ["Nb", "4a", 0, 0, 0], ["W", "4b", 0.5, 0.5, 0.5], ["O", "24e", 0.2435, 0, 0]], "relaxed_in": "r²SCAN+U (U = 3 eV on W)", "starting_structure": "a calculated one from the Alexandria database"}, "values": {"is_altermagnet": false, "largest_spin_moment_within_a_sphere_μB": 1.33}, "ground_state": {"method": "r²SCAN+U", "program": "dft", "energy_above_hull_meV_per_atom": 30, "magnetic_order": "antiferromagnetic"}, "notes_on_the_results": {"notes": ["In the calculated order, spins are opposed in 2/3 of the W–W pairs at 5.81 Å and in none at 8.22 Å. The real crystal's pattern can be another.", "It isn't an altermagnet, since a translation takes one spin's atoms to the other's, which makes the two spins' bands the same at every k-point. None of the orders that were searched is one.", "The remaining notes are on the crystal's structure and ground state.", "The lowest calculated mixture of competing phases rests on the fitted energy of W, with which that metal's compounds are usually off by 0.1 eV for each of its atoms, and seldom by over 0.3. Alloys and other metal-rich compounds of W are left out in r²SCAN+U, and one of them might lower the mixture."]}}